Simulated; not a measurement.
{"formula": "ScRhIrZn", "space_group": "Pmmm", "property": "Mössbauer parameters", "of": {"nucleus": "193Ir"}, "method": {"name": "r²SCAN", "program": "dft", "known_error": "These runs use's own PAW data, which differ from the ground state's."}, "notes": ["Spin–orbit coupling is left out, which can move the gradients at and beside Ir. In our tests it moved some heavy elements' by next to nothing, and Bi's in Bi₂Se₃ by over half."], "structure": {"cell": {"a": 3.216, "b": 4.251, "c": 4.331}, "sites": [["Sc", "1a", 0, 0, 0], ["Rh", "1f", 0.5, 0.5, 0], ["Ir", "1d", 0.5, 0, 0.5], ["Zn", "1g", 0, 0.5, 0.5]], "relaxed_in": "r²SCAN", "starting_structure": "a calculated one from the Alexandria database"}, "values": {"sites": {"Ir": {"isomer_shift_mm_per_s": 0.01, "quadrupole_splitting_mm_per_s": -2.31, "Vzz_1e21_V_per_m2": -14.9, "asymmetry": 0.22, "Vzz_axis": "along b"}}}, "ground_state": {"method": "r²SCAN", "program": "dft", "energy_above_hull_meV_per_atom": 31, "magnetic_order": "none"}, "notes_on_the_results": {"notes": ["The parameters are for atoms at rest. Velocities are for the γ ray of 73 keV. The splitting has the sign of eQVzz, for the ground level's tabulated quadrupole moment Q of +751 mb (Stone, IAEA, INDC(NDS)-0833, 2021).", "By Löwdin's projections in the DFT code, Ir's d orbitals hold 8.31 electrons, and dxy + dx²−y² − (dxz + dyz)/2 − dz² is −0.09, with z along the axis of Vzz. These counts move charge from anions to cations, so they compare only between sites with like neighbours, and to about 0.03 electron. A positive imbalance makes Vzz more positive, but uneven p orbitals, which aren't counted, often outweigh it.", "The isomer shift is against Ir metal, from the density at the nucleus by a straight line that is fitted to the measured shifts of 7 sites. So few sites make the known error itself unsure, and five of them are complex ions, which we calculated in salts of our own choice."]}, "run_times": {"this_property": ["r²SCAN single point with electric field gradients (4 atoms, 16,224 k-points): 2.3 min on 4 vCPUs (Intel Xeon).", "r²SCAN single point with electric field gradients on a coarser k-mesh as a check (4 atoms, 6,552 k-points): 84 s on 4 vCPUs (Intel Xeon).", "r²SCAN single point (4 atoms, 3,388 k-points): 41 s on 4 vCPUs (AMD EPYC).", "Together these used 18 vCPU-minutes."]}}